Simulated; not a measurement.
{"formula": "Cu5O2(PO4)2", "space_group": "P-1", "property": "surface energy and band edges", "of": {"face": "(1 1 0)", "termination": "half a plane of Cu, with O at 0.38 Å beneath it as cut"}, "method": {"name": "r²SCAN on a slab, with HSE06 for the band edges that are marked so", "program": "dft"}, "notes": ["The cut leaves half of one plane on each side, and a face that ends in a whole plane can have very different values.", "The slab is bare and stoichiometric. A learned potential (PET-OMat) chose its cut and starting positions, from which r²SCAN relaxed it, with its middle held.", "The remaining notes are on the crystal's structure and ground state.", "r²SCAN can choose the wrong magnetic order, or give one to a crystal that really has none."], "caution": "Some of these results are doubtful; see the notes after them.", "values": {"surface_energy_J_per_m2": null, "ionisation_energy_eV": null, "electron_affinity_eV": null}, "structure": {"cell": {"a": 5.244, "b": 5.263, "c": 7.627, "alpha": 82.74, "beta": 89.67, "gamma": 68.25}, "sites": [["Cu", "1a", 0, 0, 0], ["Cu", "2i", 0.1181, 0.7497, 0.638], ["Cu", "2i", 0.2846, 0.3824, 0.0544], ["P", "2i", 0.4505, 0.844, 0.2893], ["O", "2i", 0.0474, 0.6829, 0.8847], ["O", "2i", 0.189, 0.8993, 0.3988], ["O", "2i", 0.3034, 0.3766, 0.6111], ["O", "2i", 0.378, 0.7523, 0.1129], ["O", "2i", 0.4927, 0.8902, 0.7601]], "relaxed_in": "r²SCAN", "starting_structure": "a measured one from the Crystallography Open Database", "slab": {"atoms": 170, "thickness_A": 21.7, "surface_cell": {"a": 5.89, "b": 15.25, "gamma": 83.8}}}, "ground_state": {"method": "r²SCAN", "program": "dft", "energy_above_hull_meV_per_atom": 6, "magnetic_order": "antiferromagnetic"}, "notes_on_the_results": {"notes": ["The slab, or the cell that it's set against, may not have kept the crystal's state of spins and orbitals, since the slab has under a quarter of that cell's gap. So its figures are unreliable, and none is given as a value.", "The cut breaks 13.4 Cu–O (1.92 to 2.27 Å) bonds per nm², besides 4.5 Cu–O (2.56 Å) contacts, for the two new faces together.", "The remaining notes are on the crystal's structure and ground state.", "Without a U, the gap in r²SCAN of a compound with moments on an open d shell can be several times too narrow."], "on_the_method": {"known_error": "None applies, since it gives no value."}}, "run_times": {"this_property": ["The learned potential PET-OMat, first guess at the structure, which DFT may not use (34 atoms): 10 s on 4 vCPUs (Intel Xeon).", "The learned potential PET-OMat, screening and relaxations of candidate slabs, 5 runs: from 10 s (at most 96 atoms) to 24 min (at most 200 atoms, 14 faces) on 16 vCPUs (AMD EPYC), summing to 31 min.", "r²SCAN relaxation in a fixed cell, 8 runs (spin-polarised, cell with vacuum): from 50 s (34 atoms, 16 k-points, 4 steps) to 13 min (170 atoms, 8 k-points, 6 steps) on 16 vCPUs (AMD EPYC), summing to 53 min.", "r²SCAN relaxation in a fixed cell (170 atoms, 21 k-points, spin-polarised, cell with vacuum, 7 steps): 19 min on 32 vCPUs (AMD EPYC).", "r²SCAN single point, 17 runs (spin-polarised): from 19 s (34 atoms, 80 k-points) to 9.4 min (170 atoms, 10 k-points, cell with vacuum) on 16 vCPUs (AMD EPYC), summing to 53 min.", "r²SCAN single point, 3 runs (40 k-points, spin-polarised, cell with vacuum): from 8.3 min (102 atoms) to 30 min (170 atoms) on 32 vCPUs, summing to 55 min.", "r²SCAN single point with band energies, 4 runs (spin-polarised): from 14 s (34 atoms, 24 k-points, bands at 1 k-point) to 21 min (170 atoms, 10 k-points, bands at 22 k-points, cell with vacuum) on 16 vCPUs (AMD EPYC), summing to 47 min.", "r²SCAN single point with band energies (170 atoms, 40 k-points, bands at 22 k-points, spin-polarised, cell with vacuum): 22 min on 32 vCPUs (Intel Xeon).", "HSE06 single point with band energies (34 atoms, 24 k-points, bands at 5 k-points, spin-polarised): 2.6 min on 16 vCPUs (AMD EPYC).", "HSE06 single point (34 atoms, 16 k-points, spin-polarised, cell with vacuum): 38 min on 16 vCPUs (AMD EPYC).", "HSE06 single point, with its SCF unconverged (102 atoms, 8 k-points, spin-polarised, cell with vacuum): 44 min on 32 vCPUs (Intel Xeon).", "HSE06 single point, out of memory (102 atoms, 8 k-points, spin-polarised, cell with vacuum): 67 s on 16 vCPUs (AMD EPYC).", "HSE06 single point, 2 runs (102 atoms, 6 k-points, spin-polarised, cell with vacuum): 22 min each on 16 vCPUs (AMD EPYC).", "Together these used 147 vCPU-hours.", "These runs were for 5 cuts of its faces together."]}}